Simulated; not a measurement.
{"formula": "La3Pt8Ag", "space_group": "R3m", "property": "relaxed structure and formation energy", "method": {"name": "r²SCAN", "program": "our DFT code", "known_error": "On alloys and other crystals with few anions or none in our tests, it missed measured formation enthalpies by 0.05 eV per atom and volumes by 1.5% on average. Its competing phases and elements may have used any of our builds. Put on one zero, their energies agreed within 0.13 meV per atom in nine of ten, but about one magnetic run in fifty ended in another state."}, "notes": ["A learned potential took the relaxation's first steps, and DFT finished it. No distortion of lower symmetry was looked for, except any that an order of spins or orbitals brings, so the crystal may be unstable against one.", "The values with spin–orbit coupling rest on a further run, with no atom moved. All the others leave it out. In our tests on six compounds, our DFT code and VASP differed by 0.01 eV per atom on average in the coupling's effect on the formation energy.", "The hull is built from a list of measured and predicted phases of these elements, in the same method. Most of those were relaxed by a learned potential and then loosely by DFT, which in a few left the potential's cell as it was.", "In our tests the cohesive energies of 22 transition metals missed by 0.4 eV per atom on average, and a compound carries its elements' errors in proportion.", "The states at the Fermi level are averaged over about 0.1 eV.", "A label such as La1 counts that element's sites, in the structure's order.", "The formation energy is relative to double hcp La, fcc Pt and fcc Ag.", "Our list of phases has no other structure of this formula, so none was compared."], "structure": {"cell": {"a": 5.466, "c": 26.9}, "sites": [["La", "3a", 0, 0, 0], ["La", "3a", 0, 0, 0.1296], ["La", "3a", 0, 0, 0.5167], ["Pt", "3a", 0, 0, 0.3187], ["Pt", "3a", 0, 0, 0.8192], ["Pt", "9b", 0.1671, 0.8329, 0.4023], ["Pt", "9b", 0.1679, 0.8321, 0.9026], ["Ag", "3a", 0, 0, 0.6371]], "relaxed_in": "r²SCAN", "before_relaxation": {"source": "a calculated one from the Alexandria database", "space_group": "R3m", "cell": {"a": 5.496, "c": 27.03}, "sites": [["La", "3a", 0, 0, 0], ["La", "3a", 0, 0, 0.1297], ["La", "3a", 0, 0, 0.5164], ["Pt", "3a", 0, 0, 0.3186], ["Pt", "3a", 0, 0, 0.8191], ["Pt", "9b", 0.167, 0.833, 0.4023], ["Pt", "9b", 0.1678, 0.8322, 0.9023], ["Ag", "3a", 0, 0, 0.6367]]}}, "values": {"formation_energy_eV_per_atom": -1.01, "energy_above_hull_meV_per_atom": 0, "cohesive_energy_eV_per_atom": 6.02, "band_gap_eV": 0.0, "states_at_fermi_level_per_eV_per_atom": 0.57, "unenhanced_sommerfeld_coefficient_mJ_per_K2_per_mol_of_atoms": 1.35, "density_g_per_cm3": 14.93, "volume_Å3_per_atom": 19.33, "magnetic_order": "none", "formation_energy_with_spin_orbit_eV_per_atom": -0.98, "band_gap_with_spin_orbit_eV": 0.0, "states_at_fermi_level_with_spin_orbit_per_eV_per_atom": 0.58, "dimensions_of_bonding": 3, "is_polar": true, "nearest_neighbours_Å": {"Pt–Pt": 2.71, "La–Pt": 3.06, "Pt–Ag": 3.08}, "neighbours": {"La1": "12 Pt (3 at 3.06, 3 at 3.18 and 6 at 3.30 Å), 3 Ag at 3.25 Å and 1 La at 3.49 Å", "La2": "12 Pt (6 at 3.18, 3 at 3.22 and 3 at 3.26 Å) and 4 La (3 at 3.47 and 1 at 3.49 Å)", "La3": "12 Pt (6 at 3.08, 3 at 3.26 and 3 at 3.46 Å), 1 Ag at 3.24 Å and 3 La at 3.47 Å", "Pt1": "6 Pt (3 at 2.72 and 3 at 2.75 Å), 3 La at 3.18 Å and 3 Ag at 3.18 Å [icosahedron]", "Pt2": "6 Pt (3 at 2.74 and 3 at 2.75 Å) and 6 La (3 at 3.22 and 3 at 3.26 Å) [icosahedron]", "Pt3": "6 Pt (2 at 2.73, 3 at 2.74 and 1 at 2.75 Å), 1 Ag at 3.08 Å and 5 La (2 at 3.18, 2 at 3.30 and 1 at 3.46 Å) [icosahedron]", "Pt4": "6 Pt (2 at 2.71, 1 at 2.72 and 3 at 2.75 Å), 4 La (1 at 3.06, 2 at 3.08 and 1 at 3.26 Å) and 2 Ag at 3.29 Å [icosahedron]", "Ag": "12 Pt (3 at 3.08, 3 at 3.18 and 6 at 3.29 Å) and 4 La (1 at 3.24 and 3 at 3.25 Å)"}, "lowest_mixture_of_other_formulas": [{"formula": "La7Pt16", "space_group": "I-42m", "share_of_atoms": 0.639, "formation_energy_eV_per_atom": -1.148, "structure_is_by_analogy": true}, {"formula": "LaPt4Ag", "space_group": "F-43m", "share_of_atoms": 0.333, "formation_energy_eV_per_atom": -0.79, "structure_is_from": "Alexandria"}, {"formula": "Ag", "share_of_atoms": 0.028}], "energy_above_that_mixture_meV_per_atom": -13}, "notes_on_the_results": {"notes": ["The relaxed crystal is itself among the listed phases, one from Alexandria.", "No lower state came from starting with parallel spins."]}, "run_times": {"relaxation_and_ground_state": ["The learned potential PET-MAD, first guess at the structure, which DFT may not use (12 atoms): 10 s on 4 vCPUs (AMD EPYC).", "Our DFT code, r²SCAN single point, 5 runs (12 atoms): from 19 s (196 k-points, spin-polarised, light settings) to 47 s (500 k-points) on 4 vCPUs (AMD EPYC), summing to 2.4 min.", "Our DFT code, r²SCAN relaxation (12 atoms, 196 k-points, 5 steps): 15 s on 16 vCPUs (AMD EPYC).", "Our DFT code, r²SCAN single point with band energies (12 atoms, 196 k-points, bands at 98 k-points): 17 s on 16 vCPUs (AMD EPYC).", "Our DFT code, r²SCAN single point with density of states (12 atoms, 108 k-points, 864-point k-mesh for the density of states): 15 s on 16 vCPUs (AMD EPYC).", "Our DFT code, r²SCAN+SOC single point with density of states (12 atoms, 108 k-points, 864-point k-mesh for the density of states): 50 s on 16 vCPUs (AMD EPYC).", "Together these used 36 vCPU-minutes."]}}